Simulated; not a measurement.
{"series": "AlN with 3n Zr on cation sites and n cation vacancies, in a cell of 48 formula units, stress-free", "what_changes": "the number n", "about": "These values are gathered from the members' own records, and the series may have further members that aren't given here. A pair of members is compared in the methods that have both. The methods disagree on it if two put it in opposite orders, each by more than any stated margin, and it's otherwise too close to tell if one is within that margin. Signs are counted likewise. A percentage is null where the mean size is within the margin. Agreement between methods doesn't show that they're right.", "quantities": [{"quantity": "the rock salt phase's energy over the wurtzite phase's, in meV per formula unit", "methods_and_checks": ["DFT, from structures that the learned potential PET-MAD proposed. Each semilocal functional has its own relaxations, and any other method is a single point on those of r²SCAN+rVV10. Rock salt's cations are always quasi-random. The nearest checks against measurements follow, for r²SCAN+rVV10. The dopant's share past which rock salt is lower than wurtzite, against where it first appears in films: 33% off on 4 values (mark 25%). This missed our marks. It's 49% against 35 to 40% in AlScN, 37% against 58% in ZnMgO, and 19% against 30% in AlCrN."], "members": [{"member": "n = 0 (Al48N48)", "r²SCAN+rVV10": 300.9, "r²SCAN": 342.2, "PBEsol": 208.7, "LDA": 194.0, "HSE06": 290.4, "RPA@r²SCAN": 313.4}, {"member": "n = 1 (Al44Zr3N48)", "r²SCAN+rVV10": 249.1, "r²SCAN": 290.6, "PBEsol": 157.3, "LDA": 143.4, "HSE06": 239.8}, {"member": "n = 2 (Al40Zr6N48)", "r²SCAN+rVV10": 221.6, "r²SCAN": 262.9, "PBEsol": 133.1, "LDA": 120.0, "HSE06": 215.1}, {"member": "n = 3 (Al36Zr9N48)", "r²SCAN+rVV10": 178.4, "r²SCAN": 219.2, "PBEsol": 92.3, "LDA": 78.6, "HSE06": 174.8}], "agreement": {"margin": 2.0, "all methods": {"on_each_member's_sign": {"agree": 4, "disagree": 0}, "on_each_pair's_order": {"agree": 6, "disagree": 0}}, "r²SCAN against r²SCAN+rVV10": {"on_each_member's_sign": {"agree": 4, "disagree": 0}, "on_each_pair's_order": {"agree": 6, "disagree": 0}, "mean_difference": 41.2, "mean_absolute_difference_as_percent_of_the_mean_size": 17.4, "mean_absolute_difference_in_changes_between_members_as_percent_of_their_mean_size": 0.5}, "PBEsol against r²SCAN+rVV10": {"on_each_member's_sign": {"agree": 4, "disagree": 0}, "on_each_pair's_order": {"agree": 6, "disagree": 0}, "mean_difference": -89.6, "mean_absolute_difference_as_percent_of_the_mean_size": 37.7, "mean_absolute_difference_in_changes_between_members_as_percent_of_their_mean_size": 5.5}, "LDA against r²SCAN+rVV10": {"on_each_member's_sign": {"agree": 4, "disagree": 0}, "on_each_pair's_order": {"agree": 6, "disagree": 0}, "mean_difference": -104.0, "mean_absolute_difference_as_percent_of_the_mean_size": 43.6, "mean_absolute_difference_in_changes_between_members_as_percent_of_their_mean_size": 6.4}, "HSE06 against r²SCAN+rVV10": {"on_each_member's_sign": {"agree": 4, "disagree": 0}, "on_each_pair's_order": {"agree": 6, "disagree": 0}, "mean_difference": -7.47, "mean_absolute_difference_as_percent_of_the_mean_size": 3.1, "mean_absolute_difference_in_changes_between_members_as_percent_of_their_mean_size": 5.9}}}, {"quantity": "the wurtzite phase's gap, in eV", "methods_and_checks": ["DFT, from structures that the learned potential PET-MAD proposed. Each semilocal functional has its own relaxations, and any other method is a single point on those of r²SCAN+rVV10. The gap counts a defect's level. The nearest checks against measurements follow. The HSE06 gap, against AlScN, AlBN, AlYN and ZnMgO films: 12% off on 13 values (mark 10%); the changes are 39% off; 7 of 8 go the right way. This missed our marks."], "members": [{"member": "n = 0 (Al48N48)", "r²SCAN+rVV10": 4.89, "r²SCAN": 4.9, "PBEsol": 4.11, "LDA": 4.42, "HSE06": 5.63, "G₀W₀@r²SCAN": 6.42}, {"member": "n = 1 (Al44Zr3N48)", "r²SCAN+rVV10": 2.86, "r²SCAN": 2.87, "PBEsol": 2.43, "LDA": 2.41, "HSE06": 3.71}, {"member": "n = 2 (Al40Zr6N48)", "r²SCAN+rVV10": 2.8, "r²SCAN": 2.82, "PBEsol": 2.39, "LDA": 2.36, "HSE06": 3.63}, {"member": "n = 3 (Al36Zr9N48)", "r²SCAN+rVV10": 2.7, "r²SCAN": 2.7, "PBEsol": 2.31, "LDA": 2.3, "HSE06": 3.52}], "agreement": {"margin": 0.03, "all methods": {"on_each_member's_sign": {"agree": 4, "disagree": 0}, "on_each_pair's_order": {"agree": 6, "disagree": 0}}, "r²SCAN against r²SCAN+rVV10": {"on_each_member's_sign": {"agree": 4, "disagree": 0}, "on_each_pair's_order": {"agree": 6, "disagree": 0}, "mean_difference": 0.01, "mean_absolute_difference_as_percent_of_the_mean_size": 0.3, "mean_absolute_difference_in_changes_between_members_as_percent_of_their_mean_size": 0.9}, "PBEsol against r²SCAN+rVV10": {"on_each_member's_sign": {"agree": 4, "disagree": 0}, "on_each_pair's_order": {"agree": 6, "disagree": 0}, "mean_difference": -0.502, "mean_absolute_difference_as_percent_of_the_mean_size": 15.2, "mean_absolute_difference_in_changes_between_members_as_percent_of_their_mean_size": 17.9}, "LDA against r²SCAN+rVV10": {"on_each_member's_sign": {"agree": 4, "disagree": 0}, "on_each_pair's_order": {"agree": 6, "disagree": 0}, "mean_difference": -0.44, "mean_absolute_difference_as_percent_of_the_mean_size": 13.3, "mean_absolute_difference_in_changes_between_members_as_percent_of_their_mean_size": 3.3}, "HSE06 against r²SCAN+rVV10": {"on_each_member's_sign": {"agree": 4, "disagree": 0}, "on_each_pair's_order": {"agree": 6, "disagree": 0}, "mean_difference": 0.81, "mean_absolute_difference_as_percent_of_the_mean_size": 24.5, "mean_absolute_difference_in_changes_between_members_as_percent_of_their_mean_size": 5.1}}}, {"quantity": "the barrier to uniform reversal by the layered hexagonal structure, in meV per formula unit", "methods_and_checks": ["DFT, from structures that the learned potential PET-MAD proposed. Each semilocal functional has its own relaxations, and any other method is a single point on those of r²SCAN+rVV10. A barrier is its top over the starting state, so it leaves out the larger climb from any lower structure on the way. Barriers have no measured values. The nearest checks against measurements follow, for r²SCAN+rVV10. The steepest slope of a uniform reversal's energy against its polarisation, in stress-free cells, against alloy films' coercive fields: 4.0 times as large on 9 values (mark 50%). This missed our marks. In clamped AlScN it's 6 times. Films switch by nuclei and moving walls. That slope's relative changes, against those of coercive fields: the changes are 39% off; 12 of 14 go the right way. This met our marks."], "members": [{"member": "n = 0 (Al48N48)", "r²SCAN+rVV10": 226.2, "r²SCAN": 234.8, "PBEsol": 194.5, "LDA": 194.1, "HSE06": 223.6, "RPA@r²SCAN": 243.0}, {"member": "n = 1 (Al44Zr3N48)", "r²SCAN+rVV10": 162.3, "r²SCAN": 170.8, "PBEsol": 131.4, "LDA": 129.6, "HSE06": 158.5}, {"member": "n = 2 (Al40Zr6N48)", "r²SCAN+rVV10": 149.3, "r²SCAN": 158.2, "PBEsol": 115.4, "LDA": 113.5, "HSE06": 144.6}, {"member": "n = 3 (Al36Zr9N48)", "r²SCAN+rVV10": 111.8, "r²SCAN": 119.9, "PBEsol": 77.9, "LDA": 76.1, "HSE06": 104.8}], "agreement": {"margin": 2.0, "all methods": {"on_each_member's_sign": {"agree": 4, "disagree": 0}, "on_each_pair's_order": {"agree": 6, "disagree": 0}}, "r²SCAN against r²SCAN+rVV10": {"on_each_member's_sign": {"agree": 4, "disagree": 0}, "on_each_pair's_order": {"agree": 6, "disagree": 0}, "mean_difference": 8.53, "mean_absolute_difference_as_percent_of_the_mean_size": 5.2, "mean_absolute_difference_in_changes_between_members_as_percent_of_their_mean_size": 0.7}, "PBEsol against r²SCAN+rVV10": {"on_each_member's_sign": {"agree": 4, "disagree": 0}, "on_each_pair's_order": {"agree": 6, "disagree": 0}, "mean_difference": -32.6, "mean_absolute_difference_as_percent_of_the_mean_size": 20.1, "mean_absolute_difference_in_changes_between_members_as_percent_of_their_mean_size": 3.1}, "LDA against r²SCAN+rVV10": {"on_each_member's_sign": {"agree": 4, "disagree": 0}, "on_each_pair's_order": {"agree": 6, "disagree": 0}, "mean_difference": -34.1, "mean_absolute_difference_as_percent_of_the_mean_size": 21.0, "mean_absolute_difference_in_changes_between_members_as_percent_of_their_mean_size": 4.0}, "HSE06 against r²SCAN+rVV10": {"on_each_member's_sign": {"agree": 4, "disagree": 0}, "on_each_pair's_order": {"agree": 6, "disagree": 0}, "mean_difference": -4.53, "mean_absolute_difference_as_percent_of_the_mean_size": 2.8, "mean_absolute_difference_in_changes_between_members_as_percent_of_their_mean_size": 4.0}}}, {"quantity": "the barrier on the lowest free path found, in meV per formula unit", "methods_and_checks": ["DFT, from structures that the learned potential PET-MAD proposed. Each semilocal functional has its own relaxations, and any other method is a single point on those of r²SCAN+rVV10. A barrier is its top over the starting state, so it leaves out the larger climb from any lower structure on the way. On a free path the rows of atoms needn't reverse in step, so its barrier depends on the cell's size. The main method is r²SCAN+rVV10. The other methods have only the saddle that is highest in the main one. Barriers have no measured values. The nearest checks against measurements follow, for r²SCAN+rVV10. The steepest slope of a uniform reversal's energy against its polarisation, in stress-free cells, against alloy films' coercive fields: 4.0 times as large on 9 values (mark 50%). This missed our marks. In clamped AlScN it's 6 times. Films switch by nuclei and moving walls. That slope's relative changes, against those of coercive fields: the changes are 39% off; 12 of 14 go the right way. This met our marks."], "members": [{"member": "n = 0 (Al48N48)", "r²SCAN+rVV10": 95.0, "r²SCAN": 91.4, "PBEsol": 92.5, "LDA": 96.0, "HSE06": 92.0}, {"member": "n = 1 (Al44Zr3N48)", "r²SCAN+rVV10": 79.6, "r²SCAN": 77.2, "PBEsol": 77.1, "LDA": 79.2, "HSE06": 76.9}, {"member": "n = 2 (Al40Zr6N48)", "r²SCAN+rVV10": 67.0, "r²SCAN": 64.6, "PBEsol": 65.8, "LDA": 68.1, "HSE06": 65.1}, {"member": "n = 3 (Al36Zr9N48)", "r²SCAN+rVV10": 58.7, "r²SCAN": 54.1, "PBEsol": 56.8, "LDA": 60.2, "HSE06": 53.8}], "agreement": {"margin": 2.0, "all methods": {"on_each_member's_sign": {"agree": 4, "disagree": 0}, "on_each_pair's_order": {"agree": 6, "disagree": 0}}, "r²SCAN against r²SCAN+rVV10": {"on_each_member's_sign": {"agree": 4, "disagree": 0}, "on_each_pair's_order": {"agree": 6, "disagree": 0}, "mean_difference": -3.25, "mean_absolute_difference_as_percent_of_the_mean_size": 4.3, "mean_absolute_difference_in_changes_between_members_as_percent_of_their_mean_size": 6.4}, "PBEsol against r²SCAN+rVV10": {"on_each_member's_sign": {"agree": 4, "disagree": 0}, "on_each_pair's_order": {"agree": 6, "disagree": 0}, "mean_difference": -2.03, "mean_absolute_difference_as_percent_of_the_mean_size": 2.7, "mean_absolute_difference_in_changes_between_members_as_percent_of_their_mean_size": 3.7}, "LDA against r²SCAN+rVV10": {"on_each_member's_sign": {"agree": 4, "disagree": 0}, "on_each_pair's_order": {"agree": 6, "disagree": 0}, "mean_difference": 0.8, "mean_absolute_difference_as_percent_of_the_mean_size": 1.3, "mean_absolute_difference_in_changes_between_members_as_percent_of_their_mean_size": 4.8}, "HSE06 against r²SCAN+rVV10": {"on_each_member's_sign": {"agree": 4, "disagree": 0}, "on_each_pair's_order": {"agree": 6, "disagree": 0}, "mean_difference": -3.12, "mean_absolute_difference_as_percent_of_the_mean_size": 4.2, "mean_absolute_difference_in_changes_between_members_as_percent_of_their_mean_size": 7.7}}}, {"quantity": "the polarisation that reverses by the layered hexagonal structure, in μC/cm²", "methods_and_checks": ["DFT, from structures that the learned potential PET-MAD proposed. Each semilocal functional has its own relaxations, and any other method is a single point on those of r²SCAN+rVV10. The nearest checks against measurements follow, for r²SCAN+rVV10. The polarisation, against the remanent one of AlScN, AlBN, AlYN, AlGdN, GaScN and ZnMgO films: 7% off on 15 values (mark 10%); the changes are 37% off; 6 of 6 go the right way. This met our marks."], "members": [{"member": "n = 0 (Al48N48)", "r²SCAN+rVV10": 135.0, "r²SCAN": 134.7, "PBEsol": 133.8, "LDA": 136.0}, {"member": "n = 1 (Al44Zr3N48)", "r²SCAN+rVV10": 125.7, "r²SCAN": 125.7, "PBEsol": 124.2, "LDA": 125.9}, {"member": "n = 2 (Al40Zr6N48)", "r²SCAN+rVV10": 117.4, "r²SCAN": 117.8, "PBEsol": 115.6, "LDA": 116.7}, {"member": "n = 3 (Al36Zr9N48)", "r²SCAN+rVV10": 109.4, "r²SCAN": 109.5, "PBEsol": 107.0, "LDA": 108.3}], "agreement": {"margin": 0.3, "all methods": {"on_each_member's_sign": {"agree": 4, "disagree": 0}, "on_each_pair's_order": {"agree": 6, "disagree": 0}}, "r²SCAN against r²SCAN+rVV10": {"on_each_member's_sign": {"agree": 4, "disagree": 0}, "on_each_pair's_order": {"agree": 6, "disagree": 0}, "mean_difference": 0.05, "mean_absolute_difference_as_percent_of_the_mean_size": 0.2, "mean_absolute_difference_in_changes_between_members_as_percent_of_their_mean_size": 2.6}, "PBEsol against r²SCAN+rVV10": {"on_each_member's_sign": {"agree": 4, "disagree": 0}, "on_each_pair's_order": {"agree": 6, "disagree": 0}, "mean_difference": -1.73, "mean_absolute_difference_as_percent_of_the_mean_size": 1.4, "mean_absolute_difference_in_changes_between_members_as_percent_of_their_mean_size": 4.6}, "LDA against r²SCAN+rVV10": {"on_each_member's_sign": {"agree": 4, "disagree": 0}, "on_each_pair's_order": {"agree": 6, "disagree": 0}, "mean_difference": -0.15, "mean_absolute_difference_as_percent_of_the_mean_size": 0.6, "mean_absolute_difference_in_changes_between_members_as_percent_of_their_mean_size": 8.5}}}]}